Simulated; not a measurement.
{"material": "amorphous In₄₄Ga₂₈Zn₂₈ oxide", "nominal_atomic_percent": {"Ga": 11.86, "In": 18.64, "O": 57.63, "Zn": 11.86}, "how_its_cells_were_made": "The learned potential PET-MAD-S 1.6 cooled 6 melts of about 98 atoms (starting temperature 3100 to 3800 K) at 71 to 210 K/ps, with its pressure corrected to DFT's, to 45% of their starting temperature, and then to 300 K in a few ps. VASP, in r²SCAN+rVV10 without spin, then relaxed each glass's atoms and volume at 0 K. Springs kept the hot anions from pairing. So fast a quench leaves more disorder than a real glass has, and the composition may really crystallise or unmix.", "cell": "Number 5 of 6. One cell's values scatter about the glass's.", "atoms_in_the_cell": {"Ga": 11, "In": 19, "O": 57, "Zn": 12}, "structure": {"method": "A learned potential's quench, last relaxed in r²SCAN+rVV10 by our DFT code.", "cubic_cell_side_angstrom": 10.727, "positions_angstrom": {"Ga": [[6.23, 7.32, 5.25], [1.89, 10.37, 10.39], [9.54, 6.63, 9.55], [9.2, 6.94, 3.53], [6.61, 6.78, 8.24], [6.53, 1.7, 8.46], [9.83, 1.63, 3.25], [4.62, 4.36, 9.31], [1.82, 5.6, 9.88], [9.93, 10.29, 8.3], [9.78, 9.71, 4.91]], "In": [[7.43, 9.37, 9.75], [3.5, 6.01, 6.82], [9.64, 9.46, 1.14], [0.96, 4.85, 5.08], [1.78, 10.72, 2.91], [9.84, 1.99, 9.95], [6.67, 1.14, 4.92], [1.37, 8.25, 7.53], [4.1, 4.94, 3.67], [9.0, 2.7, 6.76], [2.03, 2.84, 1.14], [7.29, 4.16, 4.03], [6.65, 9.27, 2.75], [2.59, 2.35, 8.73], [3.48, 7.69, 1.81], [6.99, 6.32, 1.16], [4.77, 0.27, 0.12], [4.21, 9.9, 7.7], [10.03, 4.51, 1.71]], "O": [[3.14, 0.88, 4.27], [5.54, 7.56, 1.87], [5.3, 10.65, 6.1], [10.27, 1.39, 7.86], [3.28, 0.37, 9.22], [8.8, 5.5, 0.11], [5.46, 8.63, 4.29], [3.46, 7.83, 8.08], [0.9, 9.93, 1.21], [10.64, 9.64, 6.55], [7.44, 1.3, 6.85], [7.56, 4.23, 6.09], [3.09, 0.89, 1.4], [8.33, 8.06, 2.25], [5.91, 10.71, 8.92], [8.84, 2.85, 0.88], [6.14, 8.01, 6.96], [0.89, 4.46, 0.29], [5.09, 2.85, 8.14], [3.5, 9.19, 0.21], [6.22, 7.59, 9.84], [6.62, 10.07, 0.81], [3.21, 6.37, 0.08], [1.65, 6.76, 6.0], [5.32, 5.48, 7.95], [0.39, 2.79, 2.62], [2.81, 4.75, 8.48], [5.38, 2.9, 4.94], [8.34, 5.39, 2.68], [10.25, 4.35, 6.41], [10.46, 8.32, 3.93], [5.89, 4.66, 2.6], [8.95, 0.35, 2.27], [3.59, 3.21, 10.4], [8.06, 2.79, 8.86], [8.51, 2.4, 4.32], [10.68, 5.69, 3.49], [7.97, 10.0, 4.8], [6.04, 1.98, 0.27], [9.09, 8.17, 10.38], [5.96, 4.81, 10.57], [6.06, 0.72, 2.98], [2.19, 1.97, 6.8], [0.56, 6.64, 8.97], [1.16, 1.65, 10.26], [0.83, 9.62, 9.03], [9.14, 0.06, 10.11], [8.39, 9.34, 7.92], [2.91, 4.31, 5.37], [8.04, 6.84, 5.02], [5.1, 5.86, 5.32], [2.67, 6.29, 3.11], [3.59, 3.31, 2.46], [2.74, 8.96, 3.38], [8.36, 6.25, 8.17], [0.16, 0.46, 4.33], [2.6, 9.67, 6.35]], "Zn": [[3.51, 2.38, 5.5], [5.15, 3.49, 1.16], [7.66, 3.91, 10.36], [4.26, 7.68, 9.85], [1.55, 7.57, 4.13], [3.94, 9.78, 4.82], [5.73, 3.97, 6.6], [7.45, 1.21, 1.35], [4.35, 1.57, 2.91], [8.84, 5.71, 6.41], [7.11, 9.75, 6.6], [1.28, 0.42, 6.23]]}}, "density": {"method": "The volume that VASP's r²SCAN+rVV10 gave after the learned potential's quench.", "known_error": "It was 4% from the measured density (root mean square) in 45 oxide glasses and dense films.", "g_per_cm3": 6.25}, "thermal_conductivity": {"method": "Calculated by the harmonic theory of Allen and Feldman, in r²SCAN+rVV10 without spin, by our plane-wave PAW DFT code. That relaxed the cell's atoms again at its volume, to 0.003 eV/Å, and found its force constants by perturbation theory, at 500 eV and Γ. They were interpolated to 4×4×4 wavevectors, with the long-ranged forces of the Born charges. A mode's diffusivity sums its couplings to the others by the heat flux, and we gave that sum's delta function a Gaussian's standard deviation of 1 meV, which is four spacings of the lower half of the modes. The modes have Bose–Einstein statistics, and the structure is frozen at every temperature. Anharmonicity, the long free paths of sound waves, any electrons' heat and a film's interfaces are left out.", "known_error": "It usually reads low, and it failed its check on films. For about 55 bulk oxide glasses at room temperature, it gave a median 0.8 of the measured value, and 0.65 to 1.1 for eight in ten. About a quarter of those were measured as diffusivities, which we multiplied by our own heat capacities. For 19 oxide and nitride films the median was 0.8 too, but that range was 0.5 to 1.6, and it predicted the changes between one laboratory's films no better than assuming none. In–Zn and In–Ga–Zn oxides read 0.45 to 0.75, and no oxide of Hf or Zr could be checked. Other temperatures are nearly unchecked, and the cold values can be much lower still, as Si₃N₄'s was at 100 K.", "at_300_k_w_per_m_k": 0.826, "along_x_y_and_z_at_300_k_w_per_m_k": [0.872, 0.76, 0.847], "by_temperature_w_per_m_k": {"100 K": 0.465, "150 K": 0.611, "200 K": 0.711, "250 K": 0.779, "300 K": 0.826, "400 K": 0.883, "500 K": 0.913, "600 K": 0.931}}, "dielectric_response": {"method": "Perturbation theory in r²SCAN+rVV10 by our DFT code, on a shifted 2×2×2 mesh, with the ions' part from the harmonic modes at Γ. One soft mode can dominate that part in a cell.", "known_error": "These weren't themselves checked against measurements. In 356 oxide cells both constants were a median 2% above those of a method in VASP, whose static constant erred by about 25% against measured oxides. That one was 1.6 to 1.8 times too high for five of nine films with much La or Zr, and only 0.4 to 0.6 of the four highest measured constants, those of Nb₂O₅, SrTa₂O₆, LaLuO₃ and a bismuth borate.", "electronic_dielectric_constant": 4.27, "static_dielectric_constant": 16.0, "mean_born_charges_e": {"Ga": 2.96, "In": 3.24, "O": -2.1, "Zn": 2.12}}, "notes_on_the_results": {"remarks": ["1 of the 6 melts showed Bragg peaks at first, and ended amorphous only when cooled again, faster."]}, "run_times": ["r²SCAN+rVV10 relaxation, perturbation theory with a field and Allen–Feldman sums in our DFT code (99 atoms): 811 s on 16 vCPUs (Intel Xeon)."]}